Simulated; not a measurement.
{"formula": "SrMgAu4Zn2", "space_group": "R-3m", "property": "optical response and colour of a metal", "method": {"name": "r²SCAN", "program": "dft", "known_error": "In our tests on 21 metals, its reflectance near 633 nm missed the measured one by 4 percentage points in the median, but by 19 to 28 in copper, TiN and AuAl₂, and in an earlier test by 38 in VN."}, "notes": ["The spectrum is that of independent particles, without local fields or spin–orbit coupling. The free electrons' damping isn't calculated, but taken as 0.1 eV. The transitions between bands are smeared by 0.1 eV, and their lifetimes, which would smooth peaks and dips, are left out.", "A reflectance is a flat surface's at normal incidence, and the colour is that of its mirror reflection in daylight. They and ε are means over polarisations. The film is free-standing and has that mean ε, and the sunlight is AM1.5G. The sphere is far smaller than the wavelength, and a value for a range is a mean over photon energy. The dip is the lowest clear local minimum from 390 to 750 nm, and its place is only rough.", "r²SCAN puts the filled d bands of Au too high, so any transitions from them begin too low, in a true metal by some tenths of an eV.", "The lowest plasmon is taken as the first energy at which ε₁ rises through zero with an ε₂ under 2, or under 5 if that zero is sharp. The strongest peak of energy loss can lie far higher."], "values": {"unscreened_plasma_energy_of_free_electrons_eV": 6.02, "least_unscreened_plasma_energy_over_polarisations_eV": 3.65, "polarisation_of_plasmon_and_onset": "across c", "lowest_plasmon_eV": 7.67, "interband_onset_eV": null, "reflectance_percent": {"450 nm": 59, "550 nm": 71, "633 nm": 78, "650 nm": 78}, "permittivity_at_633_nm": {"ε1": -16, "ε2": 12}, "dip_in_reflectance": {"wavelength_nm": 470, "reflectance_percent": 57}, "interband_ε2": {"0.5 eV": 72, "0.75 eV": 35, "1 eV": 43, "1.25 eV": 32, "1.5 eV": 23, "2 eV": 11, "3 eV": 9.3, "5 eV": 3.5}, "plasmonic_quality_−ε1/ε2_at_633_nm": 1.3, "colour_CIELAB": {"L*": 87, "a*": 3, "b*": 9, "C*": 10}, "sunlight_absorbed_by_an_opaque_piece_percent": 25, "daylight_through_a_10_nm_film_percent": 33, "width_of_hyperbolic_range_eV": 0.0, "absorption_of_a_small_sphere_in_water_um2_per_um3": {"400 to 700 nm": 19, "700 to 1350 nm": 2.6}, "mean_interband_ε2_from_800_to_2500_nm": 38}, "structure": {"cell": {"a": 4.485, "c": 27.445}, "sites": [["Sr", "3a", 0, 0, 0], ["Mg", "3b", 0, 0, 0.5], ["Au", "6c", 0, 0, 0.1293], ["Au", "6c", 0, 0, 0.4034], ["Zn", "6c", 0, 0, 0.2376]], "relaxed_in": "r²SCAN", "starting_structure": "a calculated one from the Alexandria database"}, "ground_state": {"method": "r²SCAN", "program": "dft", "energy_above_hull_meV_per_atom": 89, "magnetic_order": "none"}, "notes_on_the_results": {"notes": ["The free electrons' plasma energy is 6.02 eV (6.9 across c and 3.7 along c). The plasmon is given for light polarised across c, where the crystal conducts best. That polarisation's ε₁ first rises through zero at 5.07 eV, but with an ε₂ of 3.7 that is too damped to count as a plasmon. With such a loss a zero counts only if its width is under a fifth of its energy, and this one's width is 3.25 eV. The lowest zero that is sharp, or has little loss, is the plasmon at 7.67 eV. By axis, the lowest plasmons are: 7.67 eV (a zero at 5.07 eV is too damped) across c and none under 8 eV (a zero at 0.74 eV is too damped) along c.", "Up to 8 eV, the mean ε₂ of the transitions between bands has a local peak of 4.5 at 5.4 eV. For light polarised across c, the ε₂ of the transitions between bands is already over 1 at 0.3 eV, the lowest energy that is looked at, so no onset is given. A clear window, in which it stays under 1 just above the plasmon, is looked for only where the plasmon lies under 5 eV.", "At 633 nm, by axis, ε is −18 + 8.1i across c and −11 + 21i along c. Depending on the polarisation, it reflects 84% across c and 66% along c, a contrast of 17 points by the unrounded values.", "Between 0.5 and 5 eV, a small sphere of it in water absorbs with its most prominent peak at 3.92 eV, where its cross-section for each volume is 144 μm² per μm³ and ε is −3.1 + 2.6i. The sphere's plasmon needs ε₁ near −3.5 and a small ε₂.", "From 0.75 eV to 1.24 eV, ε₁ is negative for one polarisation and positive for another, and that is the widest of several such stretches. But to count as hyperbolic it has to be larger in size than ε₂ in both, and no such range is 0.05 eV wide. Within that stretch it comes nearest at 0.92 eV, where ε is −53 + 44i across c and 21 + 35i along c."]}, "run_times": {"this_property": ["r²SCAN single point with independent-particle optics (8 atoms, 400 k-points, 114 bands, k·p interpolation between the k-points): 65 s on 4 vCPUs (Intel Xeon)."]}}